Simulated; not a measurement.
{"formula": "Sc5Mg2Pt2In", "space_group": "P4/mbm", "property": "electric field gradients and quadrupole couplings", "method": {"name": "r²SCAN", "program": "dft", "known_error": "These runs use's own PAW data, which differ from the ground state's."}, "notes": ["The gradients are for atoms at rest. Vzz is the tensor's principal value of largest size. A coupling is the size of eQVzz/h, for the isotope's tabulated quadrupole moment Q (Stone, IAEA, INDC(NDS)-0833, 2021). A site's number counts its element's sites in the structure's order.", "Spin–orbit coupling is left out, which can move the gradients at and beside Pt and In. In our tests it moved some heavy elements' by next to nothing, and Bi's in Bi₂Se₃ by over half.", "We haven't compared a gradient at Pt with measurement, so the known error doesn't cover it."], "caution": "Some of these results are doubtful; see the notes after them.", "values": {"sites": {"Sc1": {"Vzz_1e21_V_per_m2": 5.0, "asymmetry": 0.38, "isotope": "45Sc", "quadrupole_coupling_size_MHz": 26.6, "highest_NQR_line_MHz": 5.61}, "Sc2": {"Vzz_1e21_V_per_m2": 3.9, "asymmetry": 0.61, "isotope": "45Sc", "quadrupole_coupling_size_MHz": 20.8, "highest_NQR_line_MHz": 4.27}, "Mg": {"Vzz_1e21_V_per_m2": 0.57, "asymmetry": 0.45, "isotope": "25Mg", "quadrupole_coupling_size_MHz": 2.76, "highest_NQR_line_MHz": 0.8}, "Pt": {"Vzz_1e21_V_per_m2": 24.0, "asymmetry": 0.09, "Vzz_axis": "along c"}, "In": {"Vzz_1e21_V_per_m2": 6.88, "asymmetry": 0.0, "isotope": "115In", "quadrupole_coupling_size_MHz": 128, "highest_NQR_line_MHz": 21.4}}}, "structure": {"cell": {"a": 11.409, "c": 3.458}, "sites": [["Sc", "2c", 0, 0.5, 0.5], ["Sc", "8j", 0.0699, 0.2065, 0.5], ["Mg", "4g", 0.1742, 0.6742, 0], ["Pt", "4g", 0.3717, 0.8717, 0], ["In", "2a", 0, 0, 0]], "relaxed_in": "r²SCAN", "starting_structure": "a calculated one from the Alexandria database"}, "ground_state": {"method": "r²SCAN", "program": "dft", "energy_above_hull_meV_per_atom": 65, "magnetic_order": "none"}, "notes_on_the_results": {"notes": ["By Löwdin's projections in the DFT code, Pt's d orbitals hold 9.01 electrons, and dxy + dx²−y² − (dxz + dyz)/2 − dz² is +0.03, with z along the axis of Vzz. These counts move charge from anions to cations, so they compare only between sites with like neighbours, and to about 0.03 electron. A positive imbalance makes Vzz more positive, but uneven p orbitals, which aren't counted, often outweigh it.", "The gradient at Pt is what is left of large parts that cancel.", "At Sc1, Sc2, Mg and In, a coarser mesh of k-points may change the gradient by up to a quarter, or by 0.04 × 10²¹ V/m² where it is small."]}, "run_times": {"this_property": ["r²SCAN single point with electric field gradients (20 atoms, 450 k-points): 67 s on 4 vCPUs (Intel Xeon).", "r²SCAN single point with electric field gradients on a coarser k-mesh as a check (20 atoms, 180 k-points): 44 s on 4 vCPUs (Intel Xeon).", "r²SCAN single point (20 atoms, 180 k-points): 28 s on 16 vCPUs (Intel Xeon).", "Together these used 15 vCPU-minutes."]}}